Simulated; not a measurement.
{"formula": "Ba4Sb4Se11", "space_group": "Pnnm", "property": "spin–orbit splittings at the band edges", "method": {"name": "r²SCAN with spin–orbit coupling", "program": "dft", "known_error": "In our tests on 11 semiconductors with no atom heavier than tellurium, r²SCAN's split-off energies were typically 5% under the measured ones (in Carrier and Wei, arXiv:cond-mat/0403409), while its gaps are usually too narrow, and its spin splittings have had only one test against measurement (Sakano et al., arXiv:1205.3005)."}, "notes": ["The bands, and so the gap, were made self-consistent with spin–orbit coupling, with no atom moved.", "The crystal has an inversion, which with time reversal keeps every level twofold, so no band's spins are split.", "Coordinates of k are in the reciprocal axes of the conventional cell.", "The remaining notes are on the crystal's structure and ground state.", "The gap in r²SCAN+rVV10 is typically 20 to 30% too narrow, by our tests."], "structure": {"cell": {"a": 8.901, "b": 28.017, "c": 9.232}, "sites": [["Ba", "8h", 0.0693, 0.2089, 0.2479], ["Ba", "8h", 0.1501, 0.5597, 0.2469], ["Sb", "4g", 0.0352, 0.9271, 0], ["Sb", "4g", 0.1365, 0.3388, 0], ["Sb", "4g", 0.3702, 0.8433, 0], ["Sb", "4g", 0.4178, 0.4361, 0], ["Se", "4e", 0, 0, 0.2991], ["Se", "4g", 0.1023, 0.4707, 0], ["Se", "4g", 0.1996, 0.1269, 0], ["Se", "4g", 0.2249, 0.765, 0], ["Se", "4g", 0.294, 0.2616, 0], ["Se", "4g", 0.3485, 0.6184, 0], ["Se", "4g", 0.3953, 0.9733, 0], ["Se", "8h", 0.0401, 0.6757, 0.2209], ["Se", "8h", 0.1795, 0.8838, 0.2052]], "relaxed_in": "r²SCAN+rVV10", "starting_structure": "a calculated one from the Materials Project"}, "values": {"r²SCAN_gap_without_the_coupling_eV": 1.37, "r²SCAN_gap_with_the_coupling_eV": 1.3, "valence_top_at": "near k = (0, 0, 0.24)", "conduction_bottom_at": "near k = (0.15, 0, 0.31)", "valence_spin_splitting_meV": 0, "valence_spin_splitting_coefficient_α_eV_Å": 0, "conduction_spin_splitting_meV": 0, "conduction_spin_splitting_coefficient_α_eV_Å": 0}, "ground_state": {"method": "r²SCAN+rVV10", "program": "dft", "energy_above_hull_meV_per_atom": 0, "magnetic_order": "none"}, "notes_on_the_results": {"notes": ["Without the coupling, neither edge is a threefold level that lies clear of the other bands, so no split-off energy is given."]}, "run_times": {"this_property": ["r²SCAN single point, 2 runs (76 atoms): 18 s (9 k-points) and 53 s (18 k-points) on 16 vCPUs.", "r²SCAN single point with band energies, 3 runs (76 atoms, 9 k-points): from 63 s (bands at 26 k-points) to 2.0 min (bands at 16 k-points) on 16 vCPUs, summing to 4.2 min.", "r²SCAN single point with band energies (76 atoms, 9 k-points, bands at 17 k-points): 5 s on one H100 GPU.", "r²SCAN+SOC single point with band energies (76 atoms, 9 k-points, with a search for the band edges over many further k-points): 16 min on 16 vCPUs (Intel Xeon).", "Together these used 5.6 vCPU-hours and 5 s of an H100."]}}